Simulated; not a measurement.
{"formula": "Au4In2Sn", "space_group": "R-3m", "property": "optical response and colour of a metal", "method": {"name": "r²SCAN", "program": "dft", "known_error": "In our tests on 21 metals, its reflectance near 633 nm missed the measured one by 4 percentage points in the median, but by 19 to 28 in copper, TiN and AuAl₂, and in an earlier test by 38 in VN."}, "notes": ["The spectrum is that of independent particles, without local fields or spin–orbit coupling. The free electrons' damping isn't calculated, but taken as 0.1 eV. The transitions between bands are smeared by 0.1 eV, and their lifetimes, which would smooth peaks and dips, are left out.", "A reflectance is a flat surface's at normal incidence, and the colour is that of its mirror reflection in daylight. They and ε are means over polarisations. The film is free-standing and has that mean ε, and the sunlight is AM1.5G. The sphere is far smaller than the wavelength, and a value for a range is a mean over photon energy.", "r²SCAN puts the filled d bands of Au too high, so any transitions from them begin too low, in a true metal by some tenths of an eV.", "The lowest plasmon is taken as the first energy at which ε₁ rises through zero with an ε₂ under 2, or under 5 if that zero is sharp. The strongest peak of energy loss can lie far higher. Over 8 eV ε₁ often grazes zero, so the plasmon can be many eV wide, and another zero could have counted. Its energy hasn't been tested against measurement."], "caution": "The crystal's structure or ground state is in some doubt; see the notes after the results.", "values": {"unscreened_plasma_energy_of_free_electrons_eV": 6.52, "least_unscreened_plasma_energy_over_polarisations_eV": 6.46, "polarisation_of_plasmon_and_onset": "none, as they are those of the mean ε", "lowest_plasmon_eV": 10.16, "interband_onset_eV": null, "reflectance_percent": {"450 nm": 79, "550 nm": 83, "633 nm": 85, "650 nm": 85}, "permittivity_at_633_nm": {"ε1": -30, "ε2": 16}, "interband_ε2": {"0.5 eV": 186, "0.75 eV": 93, "1 eV": 58, "1.25 eV": 36, "1.5 eV": 33, "2 eV": 15, "3 eV": 5.8, "5 eV": 3.7}, "plasmonic_quality_−ε1/ε2_at_633_nm": 1.9, "colour_CIELAB": {"L*": 93, "a*": 0, "b*": 3, "C*": 3}, "sunlight_absorbed_by_an_opaque_piece_percent": 17, "daylight_through_a_10_nm_film_percent": 21, "width_of_hyperbolic_range_eV": 0.0, "absorption_of_a_small_sphere_in_water_um2_per_um3": {"400 to 700 nm": 9.7, "700 to 1350 nm": 1.8}, "mean_interband_ε2_from_800_to_2500_nm": 71}, "structure": {"cell": {"a": 3.738, "c": 38.387}, "sites": [["Au", "6c", 0, 0, 0.1431], ["Au", "6c", 0, 0, 0.3815], ["In", "6c", 0, 0, 0.2364], ["Sn", "3a", 0, 0, 0]], "relaxed_in": "r²SCAN", "starting_structure": "a calculated one from the Alexandria database"}, "ground_state": {"method": "r²SCAN", "program": "dft", "energy_above_hull_meV_per_atom": 75, "magnetic_order": "none"}, "notes_on_the_results": {"notes": ["The free electrons' plasma energy is 6.52 eV (6.6 across c and 6.5 along c). With the transitions between bands, the lowest plasmon lies at 10.16 eV, where the mean ε₁ rises through zero and ε₂, with the free electrons' part, is 1.2.", "The mean ε₂ of the transitions between bands is already over 1 at 0.3 eV, the lowest energy that is looked at, so no onset is given. A clear window, in which it stays under 1 just above the plasmon, is looked for only where the plasmon lies under 5 eV.", "The absorption of a small sphere of it in water has no strong, clear peak between 0.5 and 5 eV, but rises to 131 μm² per μm³ by 5 eV. The sphere's plasmon needs ε₁ near −3.5 and a small ε₂.", "The remaining notes are on the crystal's structure and ground state.", "The crystal's relaxation moved far from the starting structure."]}, "run_times": {"this_property": ["r²SCAN single point with independent-particle optics (7 atoms, 432 k-points, 105 bands, k·p interpolation between the k-points): 73 s on 4 vCPUs (Intel Xeon)."]}}